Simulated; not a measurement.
{"formula": "CsCePdCl6", "space_group": "C2", "property": "refractive index and optical absorption", "method": {"name": "r²SCAN+U by independent particles, moved to HSE06's gap, without excitons, local fields, phonons or spin–orbit coupling", "program": "dft", "known_error": "We have no test on magnets, and in our tests on 54 other crystals with direct gaps over 1.2 eV, it missed the refractive index measured below the gap by 3% on average."}, "notes": ["Spin–orbit coupling, which is left out, splits a partly filled f shell, and may change the gap and this spectrum markedly.", "The onsets share the error of HSE06's gap. We have no test on such magnets, and in our tests on 44 magnetic insulators of 3d metals HSE06 missed the measured gap by 0.7 eV on average.", "The remaining notes are on the crystal's structure and ground state.", "In our tests on UO₂, CeO₂ and CeF₃, the gap in r²SCAN+U was about 1 to 3 eV too narrow (against the measured gaps in Chen and Kaltsoyannis, J. Phys. Chem. C 126, 11426, 2022; Lukens et al., Chemical Science, 2023; and Itoh et al., Journal of Luminescence, 2009).", "r²SCAN+U can choose the wrong magnetic order, or give one to a crystal that really has none."], "caution": "Some of these results are doubtful; see the notes after them.", "structure": {"cell": {"a": 7.118, "b": 10.46, "c": 8.386, "beta": 100.15}, "sites": [["Cs", "2a", 0, 0, 0], ["Ce", "2b", 0, 0.6353, 0.5], ["Pd", "2b", 0, 0.2539, 0.5], ["Cl", "4c", 0.1674, 0.4101, 0.6615], ["Cl", "4c", 0.1865, 0.7477, 0.7693], ["Cl", "4c", 0.1786, 0.0984, 0.655]], "relaxed_in": "r²SCAN+U (U = 1 eV on Ce)", "starting_structure": "a calculated one from the Alexandria database"}, "values": {"refractive_index_at_long_wavelengths": 1.7, "electronic_permittivity": 2.89, "refractive_index_at_589_nm": 1.73, "refractive_index_at_589_nm_by_polarisation": {"at 38° from a": 1.63, "along b": 1.78, "at 48° from c": 1.79}, "birefringence_at_long_wavelengths": 0.147, "birefringence_at_589_nm": 0.164, "abbe_number": 27, "onset_of_direct_absorption_at_1_per_μm_eV": 2.81, "onset_above_band_gap_eV": 0.03, "onset_of_direct_absorption_at_10_per_μm_eV": 4.81, "direct_absorption_at_589_nm_per_μm": 0, "efficiency_of_an_ideal_solar_cell_0.5_μm_thick_by_direct_absorption_percent": 1.3}, "ground_state": {"method": "r²SCAN+U", "program": "dft", "energy_above_hull_meV_per_atom": 59, "magnetic_order": "antiferromagnetic"}, "notes_on_the_results": {"notes": ["Every transition is moved up by 1.87 eV, which makes the least direct gap 2.78 eV, as in HSE06. That is also its band gap, to within 0.02 eV.", "The transition across r²SCAN+U's least direct gap is forbidden or nearly so: its Kane energy 2|p|²/m is under 0.01 eV. No transition at that point up to 3.0 eV higher has a mean Kane energy of 1 eV.", "Some polarisation reaches 1 per μm at 2.78 eV, and each has done so by 4.39 eV. But they don't all reach it at once until 4.93 eV.", "Up to 10 eV, the mean ε₂, smoothed by 0.1 eV, has 6 peaks, of which the lowest in energy and the most prominent are 0.16 at 4.2 eV, 1.5 at 4.9 eV, 2.5 at 5.9 eV and 4.2 at 7.0 eV.", "Sunlight (AM1.5G) offers 3.3 mA/cm² above the band gap of 2.77 eV, of which a film 500 nm thick on a mirror, with no reflection at its front, absorbs 0.6. With only the radiative loss of a perfect absorber with that gap, a film's efficiency would be 1.3%. That is as uncertain as the absorption near the edge.", "The shift exceeds the gap that it corrects, so the strength of the absorption near the edge is uncertain. Where that absorption is strong, the index is uncertain too, even at long wavelengths. In a magnet one shift for all transitions is crude, and those within an ion's own shell, which colour many such crystals, are missing. r²SCAN+U misplaces the f levels of Ce, so the transitions from or to them are unreliable."]}, "run_times": {"this_property": ["HSE06 single point with band energies, with its SCF unconverged, 2 runs (18 atoms, 18 k-points, bands at 7 k-points, spin-polarised): 2.0 to 4.0 min each on 32 vCPUs (Intel Xeon).", "PBEsol+U single point, 2 runs (18 atoms, 6 k-points, spin-polarised): 57 s to 2.4 min each on 4 vCPUs (Intel Xeon).", "PBEsol+U search for the lowest filling of the orbitals (18 atoms, 6 k-points, spin-polarised, light settings): 2.7 min on 4 vCPUs (Intel Xeon).", "HSE06 single point with band energies (18 atoms, 18 k-points, bands at 7 k-points, spin-polarised): 12 min on 32 vCPUs (Intel Xeon).", "r²SCAN+U single point with independent-particle optics, 2 runs (18 atoms, 72 k-points, spin-polarised): 8.4 min (1 k-point for the optics, 64 empty bands) and 63 min (139 empty bands, k·p interpolation between the k-points) on 16 vCPUs (Intel Xeon).", "Together these used 29 vCPU-hours."]}}